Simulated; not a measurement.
{"fragment": "HCOO", "formula": "CHO2", "face": "Rh(211)", "about": "Part of a network of reactions for the thermal atomic layer deposition of Rh on itself. The slab was cut from the crystal at rev-vdW-DF2's lattice (a = 3.811 Å), and is 8.4 Å thick, with its lowest 50% of atoms held. It has (111) terraces three atoms wide, between (100) steps. In rev-vdW-DF2's tests of this slab with Cl, CO and an adatom, a finer k-mesh than the energies' moved an energy of adsorption by up to 0.02 eV (1.3%), a wider cell (where the site was the same) by 0.006 eV (0.4%), and more held layers by 0.03 eV (1.7%), where the percentages are of those energies' mean size. The clean slab has no moment in rev-vdW-DF2, but r²SCAN+rVV10 has a magnetic state that is 2 meV an atom lower, which isn't used.", "method": "Plane-wave PAW DFT. rev-vdW-DF2 made the structures and vibrations, from starts that learned potentials proposed, and r²SCAN+rVV10, optB88-vdW and RPBE are single points on those structures. optB88-vdW is close kin to rev-vdW-DF2, so their agreement shows little, and RPBE has no dispersion, so it binds large fragments too weakly. A star marks what is adsorbed. Each fragment is alone in its cell on a clean face, where a film that grows is crowded and rough. Energies are electronic, with no zero-point energy unless they say so. The slab is Rh72, with its lowest 36 atoms held, in a cell of 1.07 nm² by 25 Å, with a dipole correction. Its k-mesh is 2×2 shifted for structures and 3×3 for energies, which are extrapolated from a Gaussian smearing of 0.2 eV. Each energy had a search for lower electronic states. rev-vdW-DF2's also tested for a magnet, and the other methods have spin only where it found one. Free molecules and solids were relaxed in rev-vdW-DF2 too, in cells and meshes of their own, and each method has one cutoff for them and the slab. Atoms count as bonded within 1.22 times the sum of their covalent radii plus 0.1 Å, and hollows of different stacking aren't told apart. Wavenumbers are with the slab held still, so by the reduced mass the stretch of a bond to one of its atoms is too low, by up to about half where that atom is much the lighter.", "search": "The learned potential PET-MAD relaxed 112 starts, which were made by docking it at random sites. It then tried 64 changes to the lowest. Another learned potential relaxed 144 more starts. DFT relaxed 3 of the proposed structures.", "known_errors": ["Against 9 binding energies of H, O and small molecules on Ru, Rh and Ir, derived from measurements, the mean absolute error was 0.33 eV (29% of the mean size) in rev-vdW-DF2, 0.49 (43%) in r²SCAN+rVV10, 0.33 (29%) in optB88-vdW and 0.29 (25%) in RPBE. In rev-vdW-DF2, all of them were too strong. RPBE's error is mostly that of NH₃ and two alkanes, which it binds too weakly or not at all. In rev-vdW-DF2, 7 differences between them of over 0.2 eV (0.61 on average) were 25% off, and 100% had the right sign. So rev-vdW-DF2 missed our pass mark (0.2 eV and 25%, with differences under 50% off and 85% right in sign). Trends between faces are barely tested. No measured case had a halogen, a precursor or a large ligand, or was on Mo or a compound.", "A random 75 early fragments were searched again, about three times as hard and from another seed. In rev-vdW-DF2 that found a state over 0.1 eV lower (3% of a mean formation energy) in 6 of them, by at most 0.8 eV. The larger ones among them had had about 50 to 65 starts on PET-MAD, where later ones have 112."], "formation_energy_eV": {"reaction": "2 H2O(g) + CH4(g) → HCOO* + 3.5 H2(g)", "rev-vdW-DF2": 0.7, "r²SCAN+rVV10": 0.77, "optB88-vdW": 0.56, "RPBE": 1.43, "range": "0.87 eV, 101% of their mean size (0.21 eV without RPBE)", "signs": "agree"}, "in_rev-vdW-DF2": {"bonded": "O to 1 Rh (×2)", "bonds_to_the_slab_Å": {"O1–Rh(s)": [2.07], "O4–Rh(s)": [2.07]}, "own_bonds_Å": {"O1–C2": 1.27, "C2–H3": 1.11, "C2–O4": 1.27}, "bader_charge_e": -0.53, "bader_charges_e": {"O1": -1.09, "C2": 1.58, "H3": 0.08, "O4": -1.09}, "work_function_eV": {"clean": 5.15, "with_it": 5.01}, "d_band_centre_of_the_bonded_atoms_when_clean_eV": -1.59, "largest_move_of_a_slab_atom_Å": 0.05, "wavenumbers_cm-1": "50 105 116 296 329 351 735 962 1298 1322 1482 2951", "poses_and_their_eV_above_it_on_the_structures_mesh": [["O to 1 Rh (×2)", 0.0], ["O to 1 Rh (×2)", 0.35], ["O to 1 Rh; O to 2 Rh", 0.36]], "structure_Å": "O1 0.00 0.00 2.08; C2 -0.84 0.76 2.64; H3 -0.77 0.85 3.74; O4 -1.76 1.44 2.08; Rh(s) 0.05 -0.30 0.04; Rh(s) -2.07 1.43 0.04"}, "run_times": ["a search for a fragment's poses with the learned potential PET-MAD (76 atoms): 474 s on 16 vCPUs (AMD EPYC).", "relaxations with a learned potential, and not DFT (76 atoms): 23 s on one shared H100.", "rev-vdW-DF2 relaxation of a slab, 4 runs (72 to 76 atoms): 34 to 237 s each on 16 vCPUs (AMD EPYC).", "rev-vdW-DF2 single point on a slab, with a search for lower electronic states, 3 runs (72 to 76 atoms): 25 to 393 s each on 16 vCPUs (AMD EPYC).", "r²SCAN+rVV10 single point on a slab, with a search for lower electronic states, 2 runs (72 to 76 atoms): 122 to 564 s each on 16 vCPUs (AMD EPYC, Intel Xeon).", "optB88-vdW single point on a slab, with a search for lower electronic states, 2 runs (72 to 76 atoms): 38 to 61 s each on 16 vCPUs (AMD EPYC).", "RPBE single point on a slab, with a search for lower electronic states, 2 runs (72 to 76 atoms): 29 to 41 s each on 16 vCPUs (AMD EPYC).", "rev-vdW-DF2 force constants of an adsorbate by finite differences in the DFT code (76 atoms): 1,183 s on 16 vCPUs (Intel Xeon)."]}